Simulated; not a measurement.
{"formula": "ZnO", "space_group": "P6_3mc", "property": "band gap", "method": {"name": "HSE06, without phonons or spin–orbit coupling, but for the values that name the coupling", "program": "dft", "known_error": "In our tests on 31 oxides and halides of Zn, Cd, Ga, In, Ge, Sn or Sb, HSE06's gap was nearly always narrower than the measured one, by 0.55 eV on average."}, "notes": ["The remaining notes are on the crystal's structure and ground state.", "A crystal with this formula and space group has been made, but this one began from another, predicted structure, and needn't have the same arrangement of atoms."], "structure": {"cell": {"a": 3.223, "c": 20.989}, "sites": [["Zn", "2a", 0, 0, 0], ["Zn", "2b", "1/3", "2/3", 0.1251], ["Zn", "2b", "1/3", "2/3", 0.3749], ["Zn", "2b", "1/3", "2/3", 0.7501], ["O", "2a", 0, 0, 0.094], ["O", "2b", "1/3", "2/3", 0.2191], ["O", "2b", "1/3", "2/3", 0.469], ["O", "2b", "1/3", "2/3", 0.8439]], "relaxed_in": "r²SCAN", "starting_structure": "a calculated one from the Open Quantum Materials Database"}, "values": {"band_gap_eV": 2.43, "gap_type": "direct", "valence_top_at": "Γ", "conduction_bottom_at": "Γ", "least_direct_gap_eV": 2.43, "band_gap_with_spin_orbit_eV": 2.41}, "measured": ["Measured on ZnO (hexagonal, P63mc): band gap 3.3 eV.", "Measured on ZnO (adamantine, P63mc): band gap 3.3 eV (300 K).", "Measured on ZnO (wurtzite, P63mc): band gap 3.37 eV.", "Measured on ZnO (wurtzite, P63mc): band gap 3.2 eV.", "Measured on ZnO (phase not stated): band gap 3.37 eV (intrinsic ZnO)."], "ground_state": {"method": "r²SCAN", "program": "dft", "energy_above_hull_meV_per_atom": 7, "band_gap_eV": 1.15, "magnetic_order": "none"}, "notes_on_the_results": {"notes": ["The gap with spin–orbit coupling is HSE06's, less the 0.02 eV that the coupling takes from the gap in r²SCAN on this structure.", "The remaining notes are on the crystal's structure and ground state.", "The crystal lies 7 meV per atom above another structure of this formula, a measured one (COD 2300450) in space group P6_3mc too but with its atoms arranged differently."]}, "run_times": {"this_property": ["HSE06 single point (16 atoms, 162 k-points): 30 s on 16 vCPUs (AMD EPYC).", "r²SCAN+SOC single point with band energies (16 atoms, 98 k-points, with a search for the band edges over many further k-points): 25 s on 16 vCPUs (AMD EPYC).", "Together these used 15 vCPU-minutes.", "Of these, the runs added for a study of the band edges with spin–orbit coupling (methods run: r²SCAN+SOC) used 6.7 vCPU-minutes.", "A calculation may also rest on runs that weren't added for it."]}}